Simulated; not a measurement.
{"formula": "CaLa3Ru", "space_group": "Pm-3m", "property": "Mössbauer parameters", "of": {"nucleus": "99Ru"}, "method": {"name": "r²SCAN", "program": "dft", "known_error": "In our tests its isomer shifts missed 11 measured ones by 0.06 mm/s on average, of a range of 1.9."}, "notes": ["The parameters are for atoms at rest. Velocities are for the γ ray of 89.4 keV.", "The isomer shift is against Ru metal, from the density at the nucleus by a straight line that is fitted to the measured shifts of 11 sites. Four of those are complex ions, which we calculated in salts of our own choice."], "structure": {"cell": {"a": 5.656}, "sites": [["Ca", "1a", 0, 0, 0], ["La", "3c", 0, 0.5, 0.5], ["Ru", "1b", 0.5, 0.5, 0.5]], "relaxed_in": "r²SCAN", "starting_structure": "a calculated one from the Open Quantum Materials Database"}, "values": {"sites": {"Ru": {"isomer_shift_mm_per_s": 0.27, "quadrupole_coupling_mm_per_s": 0}}}, "ground_state": {"method": "r²SCAN", "program": "dft", "energy_above_hull_meV_per_atom": 37, "magnetic_order": "none"}, "notes_on_the_results": {"notes": ["By Löwdin's projections, Ru's d orbitals hold 7.57 electrons. These counts move charge from anions to cations, so they compare only between sites with like neighbours, and to about 0.03 electron."]}, "run_times": {"this_property": ["r²SCAN single point with electric field gradients, 2 runs (5 atoms): 12 s (11×11×11 k-mesh) and 21 s (2,916 k-points) on 4 vCPUs (AMD EPYC).", "r²SCAN single point (5 atoms, 500 k-points): 9 s on 4 vCPUs (AMD EPYC).", "Together these used 2.8 vCPU-minutes."]}}